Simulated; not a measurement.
{"step": "CH2CC* → CHCC* + H*", "face": "Mo(321)", "about": "Part of a network of reactions for the thermal atomic layer deposition of Mo on itself. The slab was cut from the crystal at rev-vdW-DF2's lattice (a = 3.149 Å), and is 8.2 Å thick, with its lowest 45% of atoms held. It has narrow (110) terraces, between close-packed steps. In rev-vdW-DF2's tests of this slab with Cl, CO and an adatom, a finer k-mesh than the energies' moved an energy of adsorption by up to 0.02 eV (0.9%), a wider cell (where the site was the same) by 0.010 eV (0.5%), and more held layers by 0.007 eV (0.4%), where the percentages are of those energies' mean size.", "method": "Plane-wave PAW DFT in our DFT code. rev-vdW-DF2 made the structures and vibrations, from starts that learned potentials proposed, and r²SCAN+rVV10, optB88-vdW and RPBE are single points on those structures. optB88-vdW is close kin to rev-vdW-DF2, so their agreement shows little, and RPBE has no dispersion, so it binds large fragments too weakly. A star marks what is adsorbed. Each fragment is alone in its cell on a clean face, where a film that grows is crowded and rough. Energies are electronic, with no zero-point energy unless they say so. The slab is Mo66, with its lowest 30 atoms held, in a cell of 1.11 nm² by 22.5 Å, with a dipole correction. Its k-mesh is 2×2 shifted for structures and 3×3 for energies, which are extrapolated from a Gaussian smearing of 0.2 eV. Each energy had a search for lower electronic states. rev-vdW-DF2's also tested for a magnet, and the other methods have spin only where it found one. Wavenumbers are with the slab held still, so by the reduced mass the stretch of a bond to one of its atoms is too low, by up to about half where that atom is much the lighter. Reactants and products are each at their lowest found, and apart, from runs that aren't among those timed here. Atoms count as bonded within 1.22 times the sum of their covalent radii plus 0.1 Å, and hollows of different stacking aren't told apart.", "search": "The learned potential PET-MAD began 18 scans and 40 guesses with the bonds half made, and refined the lowest, which it also tried at 24 other places. Another learned potential climbed from 32 copies of the lowest tops. DFT tried 4 of the lowest paths, and a lower one may exist. Moves between sites and conformers are taken to be faster than the step. One calculator jumped between all these structures, which is the likely cause of any warning on its trajectory's energy.", "known_errors": ["Against 15 barriers of small molecules on Ru, Rh, Ir and NiAl, derived from measurements (three are those of functionals that match molecular beams, one of them RPBE), the mean absolute error was 0.41 eV (46% of the mean size) in rev-vdW-DF2, 0.50 (55%) in r²SCAN+rVV10, 0.35 (39%) in optB88-vdW and 0.16 (18%) in RPBE. On average rev-vdW-DF2 put the 7 from the gas 0.56 eV (77%) too low, the 5 splittings on the surface 0.29 eV (31%) too low and the 3 recombinations 0.28 eV (22%) too high. In rev-vdW-DF2, 29 differences between them of over 0.2 eV (0.87 on average) were 58% off, and 86% had the right sign. So rev-vdW-DF2 missed our pass mark (0.2 eV and 25%, with differences under 50% off and 85% right in sign). RPBE met it. Trends between faces are barely tested. No measured case had a halogen, a precursor or a large ligand, or was on Mo or a silicide.", "A random 162 steps were searched again on PET-MAD alone, about three times as hard and from another seed. In rev-vdW-DF2 its top was over 0.1 eV lower (about 14% of a typical barrier) in 24, and that much higher in 11. Only 10 of the lower ones were converged saddles that lead to the products, and those were at most 0.5 eV lower.", "As a test of the program alone, VASP made r²SCAN+rVV10 single points on the same structures for 1099 steps of smaller fragments without spin. Its barriers differed from our DFT code's by a mean 0.004 eV (0.6% of their mean size), and by at most 0.03."], "outcome": "The top is a saddle that was converged on DFT's forces, with a negative curvature along its mode. DFT relaxations from its two sides gave the structures before and after it. Those could stop at 0.05 eV/Å, so either may be a shelf and no true minimum.", "top_above_the_reactants_eV": {"rev-vdW-DF2": 0.49, "r²SCAN+rVV10": 0.53, "optB88-vdW": 0.56, "RPBE": 0.57, "range": "0.08 eV, 15% of their mean size (0.07 eV without RPBE)"}, "reaction_energy_eV": {"rev-vdW-DF2": -0.56, "r²SCAN+rVV10": -0.64, "optB88-vdW": -0.54, "RPBE": -0.51, "range": "0.13 eV, 23% of their mean size (0.10 eV without RPBE)", "signs": "agree"}, "rates": {"about": "By transition-state theory, at kT/h over the highest in free energy of the top and the two sides, with no tunnelling, diffusion or count of equivalent paths. Where two fragments meet, a constant is per site, and is to be multiplied by both coverages. The adsorbate's atoms vibrate harmonically on a rigid slab, with imaginary modes and those under 50 cm⁻¹ raised to that, which understates the entropy of what is loosely bound.", "°C": [200, 300, 400], "forward": {"rev-vdW-DF2_zero_point_change_to_the_top_eV": -0.14, "rev-vdW-DF2_prefactor_over_the_top_at_300_°C_per_s": "4.4e+12", "log10_rate_constant_per_s": {"rev-vdW-DF2": [8.8, 9.5, 10.0], "r²SCAN+rVV10": [8.4, 9.2, 9.8], "optB88-vdW": [8.1, 8.9, 9.5], "RPBE": [8.0, 8.8, 9.5], "range": [0.8, 0.7, 0.5], "range_without_RPBE": [0.7, 0.6, 0.5]}}, "backward": {"rev-vdW-DF2_zero_point_change_to_the_top_eV": -0.03, "rev-vdW-DF2_prefactor_over_the_top_at_300_°C_per_s": "8.1e+12", "log10_rate_constant_per_s": {"rev-vdW-DF2": [2.0, 3.9, 5.3], "r²SCAN+rVV10": [0.7, 2.9, 4.4], "optB88-vdW": [1.4, 3.5, 4.9], "RPBE": [1.6, 3.6, 5.1], "range": [1.3, 1.0, 0.9], "range_without_RPBE": [1.3, 1.0, 0.9]}}}, "in_rev-vdW-DF2": {"apart": {"CH2CC*": "C to 4 Mo; C to 3 Mo; C to 1 Mo", "CHCC*": "C to 3 Mo (×2); C to 2 Mo", "H*": "H to 2 Mo"}, "along_the_path": {"before": {"eV_against_the_top_on_the_structures_mesh": -0.29, "parting_C3–H4_Å": 1.15, "bonded": "C to 3 Mo (×2); C to 2 Mo; H to 1 Mo"}, "top": {"eV_against_the_top_on_the_structures_mesh": 0.0, "parting_C3–H4_Å": 1.57, "bonded": "C to 3 Mo (×2); C to 2 Mo; H to 1 Mo"}, "after": {"eV_against_the_top_on_the_structures_mesh": -1.08, "parting_C3–H4_Å": 2.93, "bonded": "C to 3 Mo (×2); C to 2 Mo; H to 2 Mo"}}, "at_the_top": {"bonds_to_the_slab_Å": {"C1–Mo(s)": [2.1, 2.14, 2.21], "C2–Mo(s)": [2.22, 2.36, 2.37], "C3–Mo(s)": [2.2, 2.21], "H4–Mo(s)": [1.79]}, "own_bonds_Å": {"C1–C2": 1.39, "C2–C3": 1.4, "C3–H5": 1.09}, "bader_charge_e": -1.67, "bader_charges_e": {"C1": -0.73, "C2": -0.49, "C3": -0.38, "H4": -0.16, "H5": 0.08}, "work_function_eV": {"clean": 4.45, "with_it": 4.43}, "d_band_centre_of_the_bonded_atoms_when_clean_eV": -0.19, "largest_move_of_a_slab_atom_Å": 0.13, "wavenumbers_cm-1": "886i 231 289 312 339 361 456 552 563 836 922 1035 1424 1700 3048", "structure_Å": "C1 0.00 0.00 0.36; C2 -0.91 -0.99 0.72; C3 -1.62 -1.80 1.61; H4 -1.04 -3.24 1.82; H5 -1.67 -1.62 2.69; Mo(s) -1.10 -0.62 -1.46; Mo(s) -0.13 1.88 -0.66; Mo(s) 1.84 -0.05 -0.66; Mo(s) -1.06 -3.24 0.04; Mo(s) -3.17 -1.37 0.11"}}, "run_times": ["a search for a fragment's poses with the learned potential PET-MAD (71 atoms): 336 s on 16 vCPUs (Intel Xeon).", "a search for a step's saddles with the learned potential PET-MAD (71 atoms): 943 s on 16 vCPUs (Intel Xeon).", "rev-vdW-DF2 search for a saddle and its ends in our DFT code, with the learned potential PET-MAD choosing the steps, 2 runs (71 atoms): 896 to 1,048 s each on 16 vCPUs (Intel Xeon).", "rev-vdW-DF2 relaxation of a slab in our DFT code (66 atoms): 29 s on 16 vCPUs (AMD EPYC).", "rev-vdW-DF2 single point on a slab in our DFT code, with a search for lower electronic states, 3 runs (66 to 71 atoms): 15 to 256 s each on 16 vCPUs (AMD EPYC).", "r²SCAN+rVV10 single point on a slab in our DFT code, with a search for lower electronic states, 2 runs (66 to 71 atoms): 109 to 136 s each on 16 vCPUs (AMD EPYC).", "optB88-vdW single point on a slab in our DFT code, with a search for lower electronic states, 2 runs (66 to 71 atoms): 31 to 51 s each on 16 vCPUs (AMD EPYC).", "RPBE single point on a slab in our DFT code, with a search for lower electronic states, 2 runs (66 to 71 atoms): 29 to 47 s each on 16 vCPUs (AMD EPYC).", "searches for saddles and their ends with a learned potential, and not DFT (71 atoms): 26 s on one shared H100.", "rev-vdW-DF2 force constants of an adsorbate by finite differences in our DFT code (71 atoms): 841 s on 16 vCPUs (Intel Xeon)."]}